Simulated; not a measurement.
{"formula": "BaAgScSe3", "space_group": "P2_1/m", "property": "point defect", "of": {"defect": "Gd on Ag's site"}, "method": {"name": "HSE06 supercell at one k-point, with the atoms held where r²SCAN+rVV10 left them after a search in PBEsol, and corrected for its size, with the 4f electrons of Gd held in the core, as many as Gd³⁺ has", "program": "VASP 6.6.1, with our DFT code for the band gap and the permittivities, and pydefect 0.10.1 for the correction", "known_error": "This sort of defect wasn't checked systematically, but donors' levels deeper than 0.1 eV were 0.3 eV from measured ones on average, and anion vacancies' 0.5 eV; any level at which the 4f shell of Gd gains or loses an electron is missing, and so is any charge that needs one."}, "notes": ["Charges from +2 to 0 were calculated, in a supercell of 48 atoms whose images lie 10.5 Å apart. There, at one mean-value k-point, away from Γ, VASP relaxed ten defect structures with PBEsol, and then, with r²SCAN+rVV10, the best at each charge that the defect held. A relaxation stops, often at its first step in the second functional, once it is predicted to gain under 4 meV more in the first or 8 meV in the second, and that gain is counted. One that runs out of steps may have up to 50 meV left. The size correction (after Kumagai and Oba) uses a static permittivity of 13.0 to 18.9 by axis.", "Only the nearest neighbours are listed, so longer bonds may be left out.", "A shallow level's depth isn't the hybrid's own, since the model takes its mass and permittivity from the study in r²SCAN.", "The remaining notes are on the crystal's structure and ground state.", "r²SCAN+rVV10 puts Cu's and Ag's filled d levels too high, so such a compound's gap is typically 0.6 to 1.1 eV too narrow, and can close."], "caution": "Some of these results are doubtful; see the notes after them.", "structure": {"cell": {"a": 8.223, "b": 4.133, "c": 9.457, "beta": 107.6}, "sites": [["Ag", "2e", 0.0871, 0.25, 0.0933], ["Ba", "2e", 0.2249, 0.25, 0.7607], ["Sc", "2e", 0.6813, 0.25, 0.6533], ["Se", "2e", 0.1038, 0.25, 0.3732], ["Se", "2e", 0.544, 0.25, 0.3568], ["Se", "2e", 0.7278, 0.25, 0.9533]], "relaxed_in": "r²SCAN+rVV10", "starting_structure": "a calculated one from the Alexandria database"}, "values": {"host_band_gap_eV": 1.41, "stable_charges": [2, 1, 0], "further_charges_may_be_stable": true, "transition_levels": [{"charges": "+2/+1", "above_valence_band_eV": 1.3, "below_conduction_band_eV": 0.11, "kind": "shallow donor"}, {"charges": "+1/0", "above_valence_band_eV": 1.39, "below_conduction_band_eV": 0.03, "kind": "shallow donor"}]}, "ground_state": {"method": "r²SCAN+rVV10", "program": "our DFT code", "energy_above_hull_meV_per_atom": 0, "magnetic_order": "none"}, "notes_on_the_results": {"notes": ["VASP then ran HSE06 on two of the defect's structures and on the perfect cell, with the atoms held. Those are the states that were stable in r²SCAN or might become so, and the hybrid hasn't tested any other charge. The valence-band top is the perfect cell's highest level, moved by r²SCAN's step from its k-point to the true top, and the gap of 1.4 eV is HSE06's by our DFT code.", "As the Fermi level rises through the gap, the defect's charge goes from +2 to +1, then 0. (+2/+1) is shallow: no deeper state of its electron was found, and a hydrogen-like model with a calculated band mass of 0.52 free-electron masses binds it by roughly 0.11 eV. (+1/0) is shallow: no deeper state of its electron was found, and a hydrogen-like model with a calculated band mass of 0.52 free-electron masses binds it by roughly 0.026 eV. No negative state was found to be stable in the gap.", "Counting from the valence-band top, the study from r²SCAN+rVV10's energies, in the same gap, has (+2/+1) shallow, about 0.11 eV from the conduction-band bottom by a hydrogen-like model; (+1/0) shallow, about 0.026 eV from the conduction-band bottom by a hydrogen-like model.", "At a charge of +2, it has 4 Se at 2.66 to 2.83 Å and 2 Ag at 3.08 Å, where Ag had 4 Se at 2.61 to 2.85 Å and 2 Ag at 2.81 Å, and lies 0.3 Å off the site.", "In HSE06 some of the charge is in a band at a charge of +1, so that state is left out.", "The 4f electrons of Gd are held in the core, so any band edge, level or trapping that they would bring is left out. No run was made at a negative charge, since the search stops where PBEsol shows no level of the defect's own for more electrons, so such a state isn't ruled out.", "These further numbers aren't settled. A state at a charge of +1 isn't counted, since some of the charge is in a band. If it is counted, then by HSE06's own states, at +2 and +1, (+2/+1) lies 0.01 eV inside the conduction band. The energy of so spread an electron depends on the cell. At its one k-point, the perfect crystal's lowest empty level lies 0.45 eV above the conduction-band bottom, and the electron gains up to 0.11 eV by exchange with itself.", "Another form of this crystal is 4 meV per atom lower, so this one may be unstable to a distortion that this supercell can't hold."]}, "run_times": {"this_property": ["Our DFT code, r²SCAN single point, 2 runs (12 atoms): 12 s (36 k-points) and 22 s (120 k-points) on 4 vCPUs (AMD EPYC).", "Our DFT code, r²SCAN single point with band energies (12 atoms, 80 k-points, bands at 141 k-points): 20 s on 16 vCPUs (AMD EPYC).", "Our DFT code, r²SCAN single point with band energies (12 atoms, 80 k-points, bands at 21 k-points): 25 s on 4 vCPUs (AMD EPYC).", "Our DFT code, HSE06 single point with band energies (12 atoms, 48 k-points, bands at 1 k-point): 3.1 min on 16 vCPUs (AMD EPYC).", "Our DFT code, r²SCAN single point with band energies (12 atoms, 70 k-points, bands at 4 k-points): 17 s on 4 vCPUs (AMD EPYC).", "Our DFT code, r²SCAN DFPT Γ-point phonons, permittivity and Born charges with their ground state (12 atoms, 80 k-points, further k-points of its own for the field's response): 2.4 min on 16 vCPUs (AMD EPYC).", "pydefect, finite-size charge corrections, 9 runs: 2 to 3 s each on 4 vCPUs (AMD EPYC), summing to 20 s.", "Its runs, timed or not, include those on the perfect crystal, and the semilocal search for the defect's structures."]}}